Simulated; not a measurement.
{"material": "amorphous SiO₂/largely crystalline HfO₂ with an oxide layer of 75% Ge and 25% Ca", "family": "dipole layers between amorphous silica and largely crystalline hafnia", "design": {"dopant": "Ge", "codopant": "Ca", "share": 25}, "added_cations_1e14_per_cm2": {"Ca": 1.81, "Ge": 5.44}, "method": "Learned potentials made this structure. NEP89 quenched the two films, and PET-MAD relaxed them, and then, with every mass set to 25 u, melted the middle of the stack at 5000 K, held it at 3200 K for 4.5 ps, cooled it to 1400 K in 9 ps and then to 100 K, and relaxed it. r²SCAN at 500 eV (PAW, Γ point, dipole correction) then relaxed it for up to 12 steps, towards 0.12 eV/Å. Atoms tagged 0 stayed where the potentials put them, and those tagged 2 moved as one body. The undoped stacks' and crystalline oxides' values were calculated beforehand in the DFT code, with the same PAW files. A threshold shift is the vacuum step of a blank, which is the same stack with a layer of HfO₂, less this stack's.", "check_against_measurements": "This method missed its check: for six elements, differences between mean shifts were 0.32 V off, where 0.25 was allowed and predicting no change gives 0.44. That supports a large change's direction, and not its size. The other quantities are unchecked. No measured shift was compared for Ca. No measured shift was compared for Ge.", "limits": "There is no silicon channel, gate metal or fixed charge, and the layer was put at the interface by hand. The potentials have no explicit long-range electrostatics. PET-MAD's energies favour large dipoles more than r²SCAN's do, so it probably exaggerates differences between layers. The slab's free faces can set its gap. The melt's height is fixed by an assumed volume for each oxide, which the added thickness mostly repeats.", "note": "This is one small glass. Its step scatters from glass to glass by 0.6 to 1.2 V, depending on the layer, so only the mean of many is a prediction. A state's shares are as the DFT code divides it among the atoms, and another division would give other shares.", "zero_of_the_shifts": "The blank only adds HfO₂ to HfO₂, which should shift nothing, yet its vacuum step lies 0.26 ± 0.05 V from that of the stack with no layer, for an unknown cause. So the zero of these shifts is unsure by about that much, and those from the blank were mostly more negative than the measured ones. This layer's mean shift is negative from the blank and positive from the stack with no layer, so the calculation doesn't show which way it moves a threshold.", "threshold_shift_of_all_cells_V": {"mean": -0.26, "standard_error": 0.087, "cells": 128, "mean_from_the_stack_with_no_layer": 0.005}, "r2SCAN": {"vacuum_step_hafnia_less_silica_eV": -1.664, "slab_gap_eV": 3.738, "highest_filled_state_shares": {"O": 0.94, "Si": 0.04, "Hf": 0.0, "Ge": 0.0, "Ca": 0.01}, "lowest_empty_state_shares": {"O": 0.56, "Si": 0.02, "Hf": 0.2, "Ge": 0.2, "Ca": 0.02}, "threshold_shift_V": 0.02, "largest_force_left_eV_per_angstrom": 0.253, "dopants": {"Ca": {"effective_coordination_number": 5.61, "oxygen_bond_angstrom": 2.419, "share_of_its_oxygens_on_Si": 0.67, "share_of_its_oxygens_on_Hf": 0.42}, "Ge": {"effective_coordination_number": 4.12, "oxygen_bond_angstrom": 1.761, "share_of_its_oxygens_on_Si": 0.36, "share_of_its_oxygens_on_Hf": 0.45}}, "Si_O_Si_bridges": 41, "oxygens_on_one_Si": 14, "O_O_bonds": 0}, "structure_from_the_learned_potentials": {"cell_angstrom": [10.5, 10.5, 28.0], "elements": "O Si Si O O Si Si O O Si O O Si O O O O O Si O O O O O O O O O Si O O Si O O O Si Si O O O Si O O O Si O O Si O O Si Si Si O Si O O O O Si O O Si Si Si O Si Si O O O O O O Hf O Hf Hf O O O O Hf Hf O Hf O O O O O O Hf Hf O O Hf Hf O O Hf O O Hf Hf O O O O Hf Hf O O Hf O O Hf O O O O O Hf O O Hf O Hf O Hf O O O O Hf O O O Hf O O O O Hf O Ge O O Ge O Ge O O O Ge O O Ca Ge Ca O O O Ge O O", "tags": "0111010000010110100011110101010100000000111101111010001110010101110110011122112221212211122212112211221222211112112111221212121112222212112211211111111111111111111111", "positions_angstrom": [[0.079, 10.281, 7.377], [7.851, 2.958, 11.349], [6.598, 5.558, 12.526], [0.66, 3.78, 9.525], [1.404, 2.57, 7.173], [6.762, 3.635, 8.757], [5.028, 10.358, 6.741], [2.867, 2.865, 5.063], [10.083, 4.404, 7.396], [9.795, 4.608, 5.785], [2.537, 8.238, 8.145], [7.956, 3.104, 9.725], [1.362, 2.436, 5.551], [9.137, 8.003, 11.58], [3.998, 9.034, 10.445], [9.0, 10.304, 5.218], [7.307, 6.831, 13.171], [5.268, 10.115, 8.32], [1.043, 3.939, 7.973], [8.203, 4.44, 5.434], [0.718, 8.948, 9.879], [3.057, 3.206, 9.927], [1.277, 1.951, 11.278], [1.22, 6.564, 10.039], [4.459, 1.349, 6.437], [10.195, 10.393, 11.617], [0.972, 0.906, 5.161], [5.96, 7.705, 9.237], [0.024, 10.211, 5.739], [1.887, 4.687, 11.691], [4.045, 9.175, 6.208], [4.37, 2.86, 10.779], [6.815, 3.069, 7.217], [0.403, 8.743, 5.218], [2.076, 5.134, 7.578], [9.358, 0.05, 8.429], [3.682, 5.298, 7.8], [0.218, 3.483, 5.024], [10.279, 6.094, 5.335], [7.656, 1.917, 5.098], [5.652, 6.184, 9.645], [4.788, 10.43, 13.049], [7.607, 4.38, 12.065], [4.284, 3.449, 12.304], [0.621, 7.326, 5.958], [5.716, 5.968, 11.249], [6.77, 1.89, 11.963], [5.352, 9.159, 9.649], [8.804, 9.374, 9.362], [2.228, 7.192, 5.747], [1.341, 6.225, 11.662], [4.264, 2.882, 5.909], [7.805, 0.562, 5.963], [8.265, 0.832, 7.508], [10.251, 1.4, 11.022], [5.528, 3.182, 9.725], [6.698, 5.261, 8.789], [6.435, 10.212, 5.959], [4.238, 3.925, 7.166], [4.905, 9.734, 14.518], [4.31, 6.599, 7.046], [4.147, 5.621, 9.314], [3.308, 7.849, 6.756], [1.682, 3.447, 10.709], [1.164, 7.722, 8.862], [9.965, 1.186, 9.448], [7.058, 3.302, 5.646], [9.75, 9.109, 10.676], [2.049, 7.782, 15.39], [5.545, 3.432, 5.029], [0.199, 7.421, 7.543], [9.3, 2.428, 11.779], [9.977, 7.131, 19.294], [4.544, 8.098, 14.239], [4.416, 3.582, 21.45], [0.534, 3.585, 22.924], [6.021, 8.725, 18.814], [9.271, 7.243, 13.486], [5.831, 5.337, 20.967], [3.302, 5.332, 21.162], [2.976, 0.081, 22.972], [7.317, 8.488, 17.099], [7.08, 1.831, 22.55], [0.993, 5.434, 18.827], [8.553, 5.332, 21.162], [7.08, 8.83, 22.55], [0.077, 6.07, 12.639], [3.97, 3.427, 15.401], [9.29, 0.205, 15.619], [8.225, 7.08, 22.974], [5.785, 3.585, 22.922], [5.829, 1.835, 20.965], [3.478, 3.52, 17.415], [1.831, 8.83, 22.552], [8.748, 6.89, 15.419], [5.025, 5.96, 17.151], [1.83, 5.331, 22.553], [4.417, 7.082, 21.451], [2.608, 5.448, 17.45], [1.306, 10.408, 16.112], [1.83, 1.831, 22.55], [0.535, 0.085, 22.924], [10.404, 8.784, 14.025], [9.668, 3.582, 21.45], [9.667, 7.084, 21.45], [0.534, 7.086, 22.926], [0.58, 1.836, 20.966], [10.081, 5.246, 17.449], [9.989, 0.117, 19.318], [8.766, 6.933, 17.486], [6.144, 5.337, 18.826], [3.303, 8.831, 21.162], [7.543, 5.229, 17.242], [7.618, 10.496, 16.523], [8.226, 0.081, 22.973], [9.899, 3.442, 19.358], [8.718, 3.569, 17.73], [4.685, 3.714, 19.116], [2.975, 7.079, 22.975], [3.302, 1.834, 21.161], [0.648, 2.257, 14.348], [8.552, 8.832, 21.162], [3.495, 0.206, 17.443], [2.976, 3.581, 22.976], [1.921, 3.623, 18.989], [9.666, 0.083, 21.449], [4.685, 0.061, 19.284], [6.142, 1.802, 18.83], [7.238, 3.554, 19.143], [4.416, 0.083, 21.449], [5.784, 0.086, 22.923], [0.582, 5.336, 20.968], [8.553, 1.833, 21.16], [5.784, 7.085, 22.926], [0.619, 8.965, 18.92], [0.581, 8.835, 20.966], [4.314, 8.602, 17.515], [7.082, 10.479, 18.572], [7.081, 5.331, 22.552], [5.831, 8.835, 20.967], [4.659, 6.954, 19.39], [10.331, 8.379, 17.069], [8.226, 3.581, 22.975], [0.858, 1.833, 18.845], [7.242, 7.046, 19.084], [5.71, 0.527, 11.705], [10.231, 2.182, 17.162], [6.421, 9.882, 15.034], [3.609, 6.935, 17.887], [7.497, 1.99, 17.109], [2.969, 7.281, 13.988], [4.807, 1.779, 17.38], [3.068, 5.569, 14.067], [6.468, 9.894, 10.657], [0.205, 1.316, 15.626], [2.32, 1.9, 17.314], [4.289, 1.239, 10.924], [2.457, 10.122, 11.316], [0.644, 8.878, 15.567], [6.384, 6.835, 15.406], [5.746, 5.061, 13.844], [2.037, 7.384, 18.747], [1.984, 10.431, 18.826], [4.18, 4.23, 13.917], [3.856, 10.384, 15.493], [2.277, 7.461, 12.342]]}, "structure_after_r2SCAN": {"cell_angstrom": [10.5, 10.5, 28.0], "elements": "O Si Si O O Si Si O O Si O O Si O O O O O Si O O O O O O O O O Si O O Si O O O Si Si O O O Si O O O Si O O Si O O Si Si Si O Si O O O O Si O O Si Si Si O Si Si O O O O O O Hf O Hf Hf O O O O Hf Hf O Hf O O O O O O Hf Hf O O Hf Hf O O Hf O O Hf Hf O O O O Hf Hf O O Hf O O Hf O O O O O Hf O O Hf O Hf O Hf O O O O Hf O O O Hf O O O O Hf O Ge O O Ge O Ge O O O Ge O O Ca Ge Ca O O O Ge O O", "tags": "0111010000010110100011110101010100000000111101111010001110010101110110011122112221212211122212112211221222211112112111221212121112222212112211211111111111111111111111", "positions_angstrom": [[0.079, 10.281, 7.377], [8.062, 2.88, 11.239], [6.751, 5.44, 12.442], [0.754, 3.682, 9.522], [1.404, 2.57, 7.173], [6.872, 3.612, 8.741], [5.028, 10.358, 6.741], [2.867, 2.865, 5.063], [10.083, 4.404, 7.396], [9.795, 4.608, 5.785], [2.537, 8.238, 8.145], [8.125, 3.084, 9.626], [1.362, 2.436, 5.551], [9.21, 7.93, 11.568], [3.922, 9.097, 10.52], [9.0, 10.304, 5.218], [7.552, 6.642, 13.106], [5.268, 10.115, 8.32], [1.043, 3.939, 7.973], [8.203, 4.44, 5.434], [0.727, 8.836, 9.907], [3.2, 2.931, 9.792], [1.424, 1.775, 11.202], [1.368, 6.442, 9.913], [4.459, 1.349, 6.437], [10.156, 10.327, 11.631], [0.972, 0.906, 5.161], [5.785, 7.656, 9.206], [0.024, 10.211, 5.739], [2.169, 4.468, 11.544], [4.045, 9.175, 6.208], [4.524, 2.684, 10.662], [6.815, 3.069, 7.217], [0.403, 8.743, 5.218], [2.076, 5.134, 7.578], [9.358, 0.05, 8.429], [3.682, 5.298, 7.8], [0.218, 3.483, 5.024], [10.279, 6.094, 5.335], [7.656, 1.917, 5.098], [5.639, 6.134, 9.659], [5.204, 10.236, 13.049], [7.743, 4.296, 11.908], [4.596, 3.37, 12.12], [0.621, 7.326, 5.958], [5.78, 5.936, 11.262], [7.086, 1.714, 11.846], [5.234, 9.132, 9.648], [8.834, 9.35, 9.349], [2.228, 7.192, 5.747], [1.564, 5.975, 11.47], [4.264, 2.882, 5.909], [7.805, 0.562, 5.963], [8.265, 0.832, 7.508], [10.37, 1.296, 11.009], [5.683, 2.988, 9.633], [6.726, 5.229, 8.835], [6.435, 10.212, 5.959], [4.238, 3.925, 7.166], [5.303, 9.224, 14.308], [4.31, 6.599, 7.046], [4.159, 5.51, 9.329], [3.308, 7.849, 6.756], [1.853, 3.235, 10.59], [1.191, 7.687, 8.852], [9.998, 1.148, 9.453], [7.058, 3.302, 5.646], [9.784, 9.048, 10.654], [2.629, 7.21, 15.295], [5.545, 3.432, 5.029], [0.199, 7.421, 7.543], [9.533, 2.451, 11.735], [10.615, 6.428, 19.037], [4.936, 7.646, 13.86], [5.055, 2.878, 21.164], [1.174, 2.881, 22.638], [6.648, 8.071, 18.563], [9.557, 6.925, 13.29], [6.471, 4.633, 20.681], [3.941, 4.628, 20.876], [3.615, -0.623, 22.687], [7.914, 7.872, 16.888], [7.719, 1.127, 22.264], [1.6, 4.797, 18.54], [9.192, 4.629, 20.876], [7.72, 8.127, 22.265], [0.207, 5.745, 12.297], [4.44, 2.854, 15.171], [9.786, -0.402, 15.308], [8.864, 6.377, 22.688], [6.424, 2.881, 22.636], [6.468, 1.131, 20.679], [4.05, 2.823, 17.196], [2.47, 8.126, 22.266], [9.201, 6.344, 15.184], [5.632, 5.272, 16.892], [2.47, 4.627, 22.267], [5.057, 6.379, 21.166], [3.223, 4.771, 17.216], [1.711, 9.654, 16.201], [2.47, 1.128, 22.264], [1.174, -0.619, 22.638], [10.995, 8.216, 13.853], [10.307, 2.878, 21.164], [10.306, 6.38, 21.165], [1.173, 6.383, 22.64], [1.219, 1.132, 20.681], [10.688, 4.571, 17.177], [10.593, -0.552, 19.0], [9.321, 6.226, 17.233], [6.753, 4.643, 18.548], [3.942, 8.127, 20.876], [8.144, 4.523, 16.976], [8.15, 9.865, 16.264], [8.865, -0.623, 22.687], [10.487, 2.679, 19.041], [9.322, 2.896, 17.422], [5.304, 3.013, 18.856], [3.615, 6.375, 22.689], [3.941, 1.13, 20.875], [1.571, 0.85, 13.864], [9.192, 8.129, 20.876], [4.085, -0.488, 17.276], [3.616, 2.877, 22.69], [2.496, 2.947, 18.699], [10.306, -0.621, 21.163], [5.331, -0.662, 19.017], [6.758, 1.155, 18.558], [7.86, 2.875, 18.871], [5.055, -0.621, 21.164], [6.423, -0.618, 22.637], [1.221, 4.633, 20.682], [9.192, 1.129, 20.874], [6.423, 6.382, 22.64], [1.236, 8.309, 18.636], [1.22, 8.132, 20.68], [4.983, 7.906, 17.201], [7.708, 9.845, 18.323], [7.72, 4.627, 22.266], [6.47, 8.131, 20.682], [5.269, 6.275, 19.11], [10.842, 7.622, 16.861], [8.866, 2.877, 22.689], [1.433, 1.146, 18.538], [7.849, 6.352, 18.811], [5.954, 0.408, 11.641], [10.891, 1.604, 16.705], [6.807, 9.24, 14.898], [4.231, 6.261, 17.606], [8.083, 1.335, 16.832], [3.38, 6.782, 13.771], [5.398, 1.085, 17.115], [3.344, 5.081, 13.986], [6.512, 9.724, 10.556], [0.832, 0.511, 15.334], [2.912, 1.188, 17.068], [4.47, 1.115, 11.024], [2.658, 10.238, 11.939], [1.171, 8.165, 15.419], [6.791, 6.527, 15.278], [6.015, 4.838, 13.783], [2.658, 6.755, 18.423], [2.626, 9.771, 18.694], [4.548, 3.855, 13.81], [4.194, 9.716, 15.312], [2.564, 7.052, 12.237]]}, "run_times": ["melt and quench of 2 cells with the learned potential PET-MAD, 64 runs (166 atoms): 2,285 to 4,811 s each on 4 vCPUs (AMD EPYC, Intel Xeon).", "r²SCAN relaxation, 128 runs (166 atoms): 95 to 694 s each on 16 vCPUs (AMD EPYC, Intel Xeon).", "HSE06 single point, 4 runs (166 atoms): 393 to 558 s each on 16 vCPUs (AMD EPYC)."]}